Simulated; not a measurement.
{"formula": "YCuO3", "space_group": "Pnma", "property": "relaxed structure and formation energy", "method": {"name": "r²SCAN", "program": "dft", "known_error": "On oxides and halides in our tests, it missed measured formation enthalpies by 0.07 eV per atom and volumes by 1% on average. Its competing phases and elements may have used any of our builds. Put on one zero, their energies agreed within 0.13 meV per atom in nine of ten, but about one magnetic run in fifty ended in another state."}, "notes": ["The hull is built from a list of measured and predicted phases of these elements, in the same method. Most of those were relaxed by a learned potential and then loosely by DFT, which in a few left the potential's cell as it was.", "In our tests the cohesive energies of 22 transition metals missed by 0.4 eV per atom on average, and a compound carries its elements' errors in proportion.", "A label such as O1 counts that element's sites, in the structure's order.", "The formation energy is relative to hcp Y (ferromagnetic in r²SCAN, unlike the real metal; the moments lower that metal by about 40 meV per Y atom), fcc Cu and O₂ molecules.", "The relaxed crystal is itself among the listed phases, one from the Materials Project."], "caution": "Some of these results are doubtful; see the notes after them.", "values": {"formation_energy_eV_per_atom": -2.275, "energy_above_hull_meV_per_atom": 31, "cohesive_energy_eV_per_atom": 5.58, "band_gap_eV": 0.47, "gap_is_direct": false, "least_direct_gap_eV": 0.57, "density_g_per_cm3": 5.92, "volume_Å3_per_atom": 11.25, "magnetic_order": "none", "dimensions_of_bonding": 3, "is_polar": false, "nearest_neighbours_Å": {"Cu–O": 1.83, "Y–O": 2.3}, "neighbours": {"Y": "8 O at 2.30 to 2.48 Å [1 more O at 3.23 Å]", "Cu": "6 O (2 at 1.83, 2 at 1.87 and 2 at 2.43 Å)", "O1": "2 Cu at 1.87 Å (137° apart) and 2 Y at 2.30 and 2.31 Å", "O2": "2 Cu at 1.83 and 2.43 Å and 3 Y (1 at 2.33, 1 at 2.43 and 1 at 2.48 Å)"}, "shortest_distances_of_other_pairs_Å": {"Y–Cu": 3.02, "Cu–Cu": 3.48, "Y–Y": 3.72}, "lowest_mixture_of_other_formulas": [{"formula": "YCu2O4", "space_group": "C2/c", "share_of_atoms": 0.7, "formation_energy_eV_per_atom": -1.91, "structure_is_from": "the Materials Project"}, {"formula": "Y2O3", "space_group": "Ia-3", "share_of_atoms": 0.25, "formation_energy_eV_per_atom": -3.871, "structure_is_from": "the Materials Project"}, {"formula": "O2", "space_group": "C2/m", "share_of_atoms": 0.05, "formation_energy_eV_per_atom": -0.028, "structure_is_from": "the Materials Project"}], "energy_above_that_mixture_meV_per_atom": 31}, "structure": {"cell": {"a": 6.22, "b": 6.959, "c": 5.199}, "sites": [["Y", "4c", 0.1039, 0.25, 0.4757], ["Cu", "4a", 0, 0, 0], ["O", "4c", 0.4555, 0.25, 0.6192], ["O", "8d", 0.155, 0.5495, 0.7074]], "relaxed_in": "r²SCAN", "before_relaxation": {"source": "a calculated one from the Materials Project", "space_group": "Pnma", "cell": {"a": 5.666, "b": 7.494, "c": 5.262}, "sites": [["Y", "4c", 0.0756, 0.25, 0.4797], ["Cu", "4a", 0, 0, 0], ["O", "4c", 0.4689, 0.25, 0.6033], ["O", "8d", 0.1946, 0.5515, 0.6991]]}}, "notes_on_the_results": {"notes": ["DFT reaches this structure both by itself and after a learned potential has taken the relaxation's first steps. No distortion of lower symmetry was looked for, except any that an order of spins or orbitals brings, so the crystal may be unstable against one.", "With a gap as narrow as this crystal's, r²SCAN can put the wrong valley lowest, as it does in Ge.", "Through its 8 O, Y shares faces with 2 Cu, edges with 4 Y and 4 Cu, and corners with 6 Y and 2 Cu. Through its 6 O, Cu shares faces with 2 Y, edges with 4 Y, and corners with 2 Y and 6 Cu (Cu–O–Cu 137 to 144°).", "Another structure of this formula, one from Alexandria in space group Pbcm, lies 23 meV per atom below the crystal. That structure has a formation energy of −2.299 eV per atom and 12.1 Å³ per atom, and is listed with 20 atoms in its primitive cell. On its own mesh of k-points, that structure's gap is 1.4 eV in r²SCAN.", "No lower state came from starting with parallel or opposed spins.", "The band gap is indirect, from the zone-boundary point k = (0.5, 0, 0.5) to a point near k = (0, 0, 0.33). The least direct gap lies at a point near k = (0.11, 0, 0.3). Here k is in the reciprocal axes of the conventional cell.", "In r²SCAN, a gap as narrow as this crystal's is often half the real one, or less."]}, "run_times": {"relaxation_and_ground_state": ["The learned potential PET-MAD, first guess at the structure, which DFT may not use (20 atoms): 14 s on 4 vCPUs (AMD EPYC).", "r²SCAN single point, 7 runs (20 atoms): from 11 s (48 k-points, spin-polarised, light settings) to 64 s (54 k-points, spin-polarised) on 4 vCPUs, summing to 3.1 min.", "r²SCAN relaxation, 3 runs (20 atoms): from 5 s (48 k-points, 2 steps) to 11 s (90 k-points, 6 steps) on 16 vCPUs (AMD EPYC), summing to 26 s.", "r²SCAN single point with band energies, 2 runs (20 atoms, 120 k-points): 17 s (bands at 28 k-points) and 22 s (bands at 122 k-points) on 16 vCPUs (Intel Xeon).", "r²SCAN single point with band energies (20 atoms, 120 k-points, bands at 17 k-points): 18 s on 4 vCPUs (AMD EPYC).", "Together these used 32 vCPU-minutes."]}}